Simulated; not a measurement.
{"formula": "La3Zn8In3", "space_group": "Immm", "property": "Bader charges", "method": {"name": "r²SCAN, with Bader's analysis of the density", "program": "our DFT code", "known_error": "In our tests on over 100 crystals, our DFT code's and VASP's mean charges of an element differed by 0.01 e in the median, and by about 0.3 e at most, in perchlorates, where our DFT code's match a calculation with all the electrons."}, "notes": ["Sites are numbered by element in the order of the structure's list, and are given only where an element's atoms differ by 0.05 e or more.", "A Bader charge is not an oxidation state: in a salt it's usually smaller, and in an alloy it also counts how the atoms share the space.", "Our own script averages the atoms' charges, and gives any maximum of the density on a bond between two like atoms of a non-metal or metalloid to those atoms.", "Electrons between the atoms, as in an electride, count as an atom's unless the density has a maximum there."], "values": {"mean_charges_e": {"La": 1.42, "Zn": -0.41, "In": -0.33}, "charges_of_unlike_sites_e": {"La1": 1.48, "La2": 1.39, "Zn1": -0.36, "Zn2": -0.46, "In1": -0.38, "In2": -0.31}, "mean_basin_volumes_Å3": {"La": 23.2, "Zn": 19.1, "In": 25.4}}, "structure": {"cell": {"a": 4.475, "b": 9.821, "c": 13.577}, "sites": [["La", "2a", 0, 0, 0], ["La", "4i", 0, 0, 0.3053], ["Zn", "8l", 0, 0.2629, 0.1569], ["Zn", "8l", 0, 0.3719, 0.3353], ["In", "2d", 0.5, 0, 0.5], ["In", "4h", 0, 0.222, 0.5]], "relaxed_in": "r²SCAN", "starting_structure": "a calculated one from the Alexandria database"}, "ground_state": {"method": "r²SCAN", "program": "our DFT code", "energy_above_hull_meV_per_atom": 41, "magnetic_order": "none"}, "run_times": {"this_property": ["Our DFT code, r²SCAN single point with Bader charges (14 atoms, 288 k-points): 15 s on 16 vCPUs (AMD EPYC)."]}}